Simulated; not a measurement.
{"formula": "RbKIn2Cl8", "space_group": "I-4", "property": "refractive index and optical absorption", "method": {"name": "r²SCAN+rVV10 by independent particles, moved to HSE06's gap, without excitons, local fields, phonons or spin–orbit coupling", "program": "dft", "known_error": "In our tests on 54 crystals with direct gaps over 1.2 eV, it missed the refractive index measured below the gap by 3% on average, while Abbe numbers were about a quarter too high, and absorption near the edge was often only half the measured."}, "notes": ["The onsets rest on HSE06's gap, which is too narrow in such halides, and leave out excitons, which lower a real edge and so take back part of that error. In our tests on five, that gap lay from 1.5 eV under the measured edge of absorption to 0.3 above it.", "The remaining notes are on the crystal's structure and ground state.", "The gap of a halide in r²SCAN+rVV10 is typically 25 to 35% too narrow, by our tests."], "values": {"refractive_index_at_long_wavelengths": 1.67, "electronic_permittivity": 2.8, "refractive_index_at_589_nm": 1.7, "refractive_index_at_589_nm_by_polarisation": {"across c": 1.7, "along c": 1.69}, "birefringence_at_long_wavelengths": 0.013, "birefringence_at_589_nm": 0.014, "abbe_number": 38, "onset_of_direct_absorption_at_1_per_μm_eV": 5.08, "onset_above_band_gap_eV": 0.03, "onset_of_direct_absorption_at_10_per_μm_eV": 5.58, "direct_absorption_at_589_nm_per_μm": 0, "efficiency_of_an_ideal_solar_cell_0.5_μm_thick_by_direct_absorption_percent": 0.0}, "structure": {"cell": {"a": 6.912, "c": 15.11}, "sites": [["Rb", "2a", 0, 0, 0], ["K", "2c", 0, 0.5, 0.25], ["In", "2b", 0, 0, 0.5], ["In", "2d", 0, 0.5, 0.75], ["Cl", "8g", 0.1571, 0.24, 0.4123], ["Cl", "8g", 0.1659, 0.7393, 0.8346]], "relaxed_in": "r²SCAN+rVV10", "starting_structure": "a calculated one from the Alexandria database"}, "ground_state": {"method": "r²SCAN+rVV10", "program": "dft", "energy_above_hull_meV_per_atom": 29, "magnetic_order": "none"}, "notes_on_the_results": {"notes": ["Every transition is moved up by 0.88 eV, which makes the least direct gap 5.05 eV, as in HSE06. That is also its band gap.", "The transition across r²SCAN+rVV10's least direct gap, at Γ, is allowed: its Kane energy 2|p|²/m is 1.74 eV, as a mean over polarisations (2.6 across c and 0.00 along c). That is summed over the 2 transitions within about 0.03 eV of the lowest. Another strong transition lies only 0.12 eV higher, and isn't counted.", "Some polarisation reaches 1 per μm at 5.06 eV, and at 5.17 eV all of them do, a spread of 0.10 eV. By axis, it is first reached at 5.06 eV across c and 5.17 eV along c.", "Up to 12 eV, the mean ε₂, smoothed by 0.1 eV, has peaks of 1.3 at 6.0 eV, 1.4 at 6.7 eV, 2.1 at 7.6 eV and 4.4 at 9.5 eV."]}, "run_times": {"this_property": ["HSE06 single point with band energies (12 atoms, 16 k-points, bands at 2 k-points): 17 s on 16 vCPUs (AMD EPYC).", "r²SCAN+rVV10 single point with independent-particle optics (12 atoms, 4×4×4 k-mesh, 114 bands, k·p interpolation between the k-points): 51 s on 4 vCPUs (Intel Xeon).", "r²SCAN+rVV10 single point with independent-particle optics (12 atoms, 4×4×4 k-mesh, 1 k-point for the optics, 31 empty bands): 51 s on 4 vCPUs (Intel Xeon).", "Together these used 11 vCPU-minutes."]}}